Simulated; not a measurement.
{"formula": "PuO(CO3)", "space_group": "P6_3/mmc", "property": "refractive index and optical absorption", "method": {"name": "r²SCAN by independent particles, moved to HSE06's gap, without excitons, local fields, phonons or spin–orbit coupling", "program": "dft", "known_error": "We have no test on magnets, and in our tests on 54 other crystals with direct gaps over 1.2 eV, it missed the refractive index measured below the gap by 3% on average."}, "notes": ["Spin–orbit coupling, which is left out, splits a partly filled f shell, and may change the gap and this spectrum markedly.", "The onsets share the error of HSE06's gap. We have no test on such magnets, and in our tests on four magnetic dioxides of actinides HSE06 missed the measured gap by 0.3 eV on average.", "The remaining notes are on the crystal's structure and ground state.", "A partly filled 5f shell has several states in r²SCAN, and a calculation can end in one that is up to 0.1 eV per atom above the lowest, with another gap and another ranking of the magnetic orders.", "r²SCAN puts the filled 5f levels of plutonium too high and the empty ones too low, so the real gap may be much wider than r²SCAN's, as it was by 1.5 to 2 eV in our tests of three dioxides.", "With spin–orbit coupling a gap in r²SCAN is usually too narrow, so it needn't be nearer the real one than the gap without.", "r²SCAN can choose the wrong magnetic order, or give one to a crystal that really has none."], "caution": "Some of these results are doubtful; see the notes after them.", "values": {"refractive_index_at_long_wavelengths": 1.8, "electronic_permittivity": 3.25, "refractive_index_at_589_nm": 1.84, "refractive_index_at_589_nm_by_polarisation": {"across c": 1.76, "along c": 1.99}, "birefringence_at_long_wavelengths": 0.216, "birefringence_at_589_nm": 0.243, "abbe_number": 33, "onset_of_direct_absorption_at_1_per_μm_eV": 3.89, "onset_above_band_gap_eV": 0.63, "onset_of_direct_absorption_at_10_per_μm_eV": 3.93, "direct_absorption_at_589_nm_per_μm": 0, "efficiency_of_an_ideal_solar_cell_0.5_μm_thick_by_direct_absorption_percent": 0.3}, "structure": {"cell": {"a": 4.999, "c": 8.258}, "sites": [["Pu", "2b", 0, 0, 0.25], ["C", "2c", "1/3", "2/3", 0.25], ["O", "2a", 0, 0, 0], ["O", "6h", 0.4812, 0.9624, 0.25]], "relaxed_in": "r²SCAN", "starting_structure": "a calculated one from the Alexandria database"}, "ground_state": {"method": "r²SCAN", "program": "dft", "energy_above_hull_meV_per_atom": 42, "magnetic_order": "antiferromagnetic"}, "notes_on_the_results": {"notes": ["Every transition is moved up by 2.15 eV, which makes the least direct gap 3.32 eV, as in HSE06. The band gap in HSE06 is 3.26 eV, and without phonons nothing is absorbed between the two.", "The transition across r²SCAN's least direct gap is forbidden or nearly so: its Kane energy 2|p|²/m is under 0.01 eV. No transition at that point up to 3.0 eV higher has a mean Kane energy of 1 eV.", "Direct absorption that is under 1 per μm, but can still matter in a thick piece, begins at the least direct gap of 3.32 eV.", "The polarisations' onsets lie close together: their spread, from where one reaches 1 per μm to where all do, is 0.06 eV.", "Up to 10 eV, the mean ε₂, smoothed by 0.1 eV, has peaks of 0.54 at 4.0 eV, 3.5 at 6.1 eV, 3.2 at 6.9 eV and 2.5 at 8.5 eV.", "The shift exceeds the gap that it corrects, so the strength of the absorption near the edge is uncertain. Where that absorption is strong, the index is uncertain too, even at long wavelengths. In a magnet one shift for all transitions is crude, and those within an ion's own shell, which colour many such crystals, are missing. Its magnetic order, with its orbitals, has less symmetry than the given structure, and so adds to any difference between polarisations. Domains, or warmth, would average that part out. Local fields, which are strong in a molecule or a molecular ion, would lower the index most along its bonds, and can halve the birefringence, though they hardly changed a carbonate's. With Pu, spin–orbit coupling could lower the edge by anything from almost nothing to about 1.2 eV, and no value from this spectrum is corrected for that. If p, d or f levels of Pu form a band edge, spin–orbit coupling mixes them, which can brighten a weak or forbidden transition, though not one that parity forbids. r²SCAN misplaces the f levels of Pu, so the transitions from or to them are unreliable.", "The order of its spins splits polarisations that the given structure makes alike, so the spread of the onsets is unsure, and the birefringence may owe something to that order.", "The remaining notes are on the crystal's structure and ground state.", "The ground state's moments on plutonium are the spins alone, without the orbital moments that spin–orbit coupling brings. The real moments on plutonium, and their order, may be quite different, or they may vanish.", "In its magnetic order, a distortion strains the crystal by up to 0.7% and shifts atoms by up to 0.02 Å, which is averaged out in the structure that is given."]}, "run_times": {"this_property": ["HSE06 single point with band energies, 2 runs (24 atoms, 36 k-points, bands at 6 k-points, spin-polarised): 8.7 to 15 min each on 16 vCPUs (Intel Xeon).", "PBEsol+U single point, 2 runs (24 atoms, 12 k-points, spin-polarised): 15 to 30 s each on 4 vCPUs (Intel Xeon).", "PBEsol+U search for the lowest filling of the orbitals (24 atoms, 12 k-points, spin-polarised, light settings): 5.6 min on 4 vCPUs (Intel Xeon).", "r²SCAN single point with independent-particle optics, 2 runs (24 atoms, 120 k-points, spin-polarised): 34 s (1 k-point for the optics, 80 empty bands) and 17 min (123 empty bands, k·p interpolation between the k-points) on 16 vCPUs (Intel Xeon).", "Together these used 11 vCPU-hours."]}}